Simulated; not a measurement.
{"material": "amorphous Si₀.₇La₀.₃O₁.₈₅ on GaN", "family": "amorphous insulators on GaN and silicon carbide", "design": {"channel": "GaN", "host": "Si", "guest": "La", "share": 0.3, "nitrogen": 0}, "what": "one periodic stack of amorphous Si₀.₇La₀.₃O₁.₈₅ and GaN(0001), with two interfaces", "formula": "Ga120La12H18N120O83Si28", "method": "Quenched from the melt with the learned potential PET-MAD, and partly relaxed in r²SCAN with the channel's inner planes held. The barriers use this stack's line-up, HSE06 edges for the channel, and dielectric-dependent PBE0 edges for the vibrating glass. The channel is two mirrored halves, whose backs are capped with hydrogen and face each other across a gap.", "check_against_measurements": {"summary": "Barriers for holes were compared with 18 photoemission values from three groups, mostly of simple oxides on GaN. A change of insulator within one group's values was 0.63 eV off, against 1.03 eV for predicting no change, but among the metal oxides alone it was hardly better than predicting no change. Barriers for electrons failed the same check (1.6 eV off, no better than no change), and oxynitrides, the interface's own dipole and the other properties are unchecked.", "properties": {"barrier for holes": {"bar": "missed, with an error in a change of 0.63 eV, where 0.5 was allowed and predicting no change gives 1.03", "least_change_taken_as_resolved": "0.65 eV"}}, "failed": {"barrier for electrons": "an error in a change of 1.63 eV, against a bar of 0.50 and 1.60 for predicting no change"}}, "known_limit": "Against 12 measured cases on GaN and SiC, ten of this method's conduction edges were within about 0.8 eV, as often high as low. MgO's was about 3 eV too low, and that of an oxide of Al and Ti 1.5 eV too high. So a change in the barrier for electrons between insulators was no better than predicting none.", "caveats": ["By our own rule, a cell is partly crystallised if its cations' strongest Bragg peak is over half a perfect crystal's. Glassy ones have 0.15 to 0.4 of it, and some lie between.", "The hybrid's gaps of these glasses can miss those of real films by about 2 eV either way. Silica's is 9.9 eV against a measured 8.9 (Afanas'ev and Stesmans, 2000), and MgO's barriers on GaN are 2.3 eV for holes and 0.1 for electrons, against a measured 1.2 and 2.8 (Supardan and colleagues, 2019)."], "against_photoemission": "This very pair wasn't compared. In the check's SiO₂ on GaN, the barrier for holes is within 0.1 eV of the median of 2 series of measurements (whose values span 1.2 eV). This design may miss by another amount.", "quench_ps": 13.8, "partly_crystallised": false, "strongest_bragg_peak_of_the_cations": 0.194, "barriers_ev": {"electrons": 3.253, "holes": 1.492}, "r2scan_gap_at_one_k_point_ev": 2.216, "largest_force_left_ev_angstrom": 0.125, "structure_from_learned_potential": {"lattice_angstrom": [[9.567, 5.524, 0.0], [-9.567, 5.524, 0.0], [0.0, 0.0, 47.614]], "sites_fractional": [["Ga", 0.9995, 0.5024, 0.5897], ["Ga", 0.1652, 0.836, 0.5851], ["Ga", 0.9962, 0.0025, 0.5882], ["Ga", 0.1655, 0.3344, 0.5899], ["Ga", 0.3318, 0.6651, 0.5885], ["Ga", 0.3296, 0.1665, 0.5857], ["Ga", 0.4976, 0.4978, 0.5855], ["Ga", 0.6612, 0.8263, 0.5907], ["Ga", 0.4974, 0.9996, 0.5895], ["Ga", 0.6632, 0.3352, 0.5906], ["Ga", 0.8348, 0.6672, 0.5888], ["Ga", 0.8388, 0.1734, 0.5928], ["N", 0.1673, 0.6692, 0.5757], ["N", 0.3337, 0.0021, 0.5742], ["N", 0.1637, 0.1667, 0.5751], ["N", 0.3305, 0.4974, 0.5745], ["N", 0.4991, 0.8345, 0.5762], ["N", 0.4972, 0.3312, 0.5744], ["N", 0.6674, 0.6643, 0.5752], ["N", 0.8261, 0.9996, 0.5776], ["N", 0.6677, 0.1684, 0.5785], ["N", 0.8306, 0.4984, 0.5763], ["N", 0.9984, 0.8355, 0.5741], ["N", 0.0005, 0.337, 0.576], ["Ga", 0.1667, 0.6661, 0.5345], ["Ga", 0.3341, 0.0004, 0.5336], ["Ga", 0.1659, 0.1669, 0.5343], ["Ga", 0.332, 0.499, 0.5341], ["Ga", 0.5003, 0.8336, 0.5351], ["Ga", 0.5005, 0.3332, 0.5338], ["Ga", 0.6676, 0.6672, 0.5344], ["Ga", 0.8315, 0.0002, 0.5357], ["Ga", 0.6678, 0.1673, 0.5361], ["Ga", 0.833, 0.4997, 0.5352], ["Ga", 0.9992, 0.8337, 0.5338], ["Ga", 0.9998, 0.3335, 0.5353], ["N", 0.0, 0.5, 0.5213], ["N", 0.1667, 0.8333, 0.5213], ["N", 0.0, 0.0, 0.5213], ["N", 0.1667, 0.3333, 0.5213], ["N", 0.3333, 0.6667, 0.5213], ["N", 0.3333, 0.1667, 0.5213], ["N", 0.5, 0.5, 0.5213], ["N", 0.6667, 0.8333, 0.5213], ["N", 0.5, 0.0, 0.5213], ["N", 0.6667, 0.3333, 0.5213], ["N", 0.8333, 0.6667, 0.5213], ["N", 0.8333, 0.1667, 0.5213], ["Ga", 0.0, 0.5, 0.4802], ["Ga", 0.1667, 0.8333, 0.4802], ["Ga", 0.0, 0.0, 0.4802], ["Ga", 0.1667, 0.3333, 0.4802], ["Ga", 0.3333, 0.6667, 0.4802], ["Ga", 0.3333, 0.1667, 0.4802], ["Ga", 0.5, 0.5, 0.4802], ["Ga", 0.6667, 0.8333, 0.4802], ["Ga", 0.5, 0.0, 0.4802], ["Ga", 0.6667, 0.3333, 0.4802], ["Ga", 0.8333, 0.6667, 0.4802], ["Ga", 0.8333, 0.1667, 0.4802], ["N", 0.1667, 0.6667, 0.4667], ["N", 0.3333, 1.0, 0.4667], ["N", 0.1667, 0.1667, 0.4667], ["N", 0.3333, 0.5, 0.4667], ["N", 0.5, 0.8333, 0.4667], ["N", 0.5, 0.3333, 0.4667], ["N", 0.6667, 0.6667, 0.4667], ["N", 0.8333, 1.0, 0.4667], ["N", 0.6667, 0.1667, 0.4667], ["N", 0.8333, 0.5, 0.4667], ["N", 0.0, 0.8333, 0.4667], ["N", 1.0, 0.3333, 0.4667], ["Ga", 0.1667, 0.6667, 0.4256], ["Ga", 0.3333, 1.0, 0.4256], ["Ga", 0.1667, 0.1667, 0.4256], ["Ga", 0.3333, 0.5, 0.4256], ["Ga", 0.5, 0.8333, 0.4256], ["Ga", 0.5, 0.3333, 0.4256], ["Ga", 0.6667, 0.6667, 0.4256], ["Ga", 0.8333, 1.0, 0.4256], ["Ga", 0.6667, 0.1667, 0.4256], ["Ga", 0.8333, 0.5, 0.4256], ["Ga", 0.0, 0.8333, 0.4256], ["Ga", 1.0, 0.3333, 0.4256], ["N", 0.0, 0.5, 0.4122], ["N", 0.1667, 0.8333, 0.4122], ["N", 0.0, 0.0, 0.4122], ["N", 0.1667, 0.3333, 0.4122], ["N", 0.3333, 0.6667, 0.4122], ["N", 0.3333, 0.1667, 0.4122], ["N", 0.5, 0.5, 0.4122], ["N", 0.6667, 0.8333, 0.4122], ["N", 0.5, 0.0, 0.4122], ["N", 0.6667, 0.3333, 0.4122], ["N", 0.8333, 0.6667, 0.4122], ["N", 0.8333, 0.1667, 0.4122], ["Ga", 0.0, 0.5, 0.3711], ["Ga", 0.1667, 0.8333, 0.3711], ["Ga", 0.0, 0.0, 0.3711], ["Ga", 0.1667, 0.3333, 0.3711], ["Ga", 0.3333, 0.6667, 0.3711], ["Ga", 0.3333, 0.1667, 0.3711], ["Ga", 0.5, 0.5, 0.3711], ["Ga", 0.6667, 0.8333, 0.3711], ["Ga", 0.5, 0.0, 0.3711], ["Ga", 0.6667, 0.3333, 0.3711], ["Ga", 0.8333, 0.6667, 0.3711], ["Ga", 0.8333, 0.1667, 0.3711], ["N", 0.1667, 0.6667, 0.3576], ["N", 0.3333, 1.0, 0.3576], ["N", 0.1667, 0.1667, 0.3576], ["N", 0.3333, 0.5, 0.3576], ["N", 0.5, 0.8333, 0.3576], ["N", 0.5, 0.3333, 0.3576], ["N", 0.6667, 0.6667, 0.3576], ["N", 0.8333, 1.0, 0.3576], ["N", 0.6667, 0.1667, 0.3576], ["N", 0.8333, 0.5, 0.3576], ["N", 0.0, 0.8333, 0.3576], ["N", 1.0, 0.3333, 0.3576], ["H", 0.3333, 1.0, 0.3362], ["H", 0.1667, 0.1667, 0.3362], ["H", 0.3333, 0.5, 0.3362], ["H", 0.5, 0.8333, 0.3362], ["H", 0.6667, 0.6667, 0.3362], ["H", 0.6667, 0.1667, 0.3362], ["H", 0.8333, 0.5, 0.3362], ["H", 0.0, 0.8333, 0.3362], ["H", 1.0, 0.3333, 0.3362], ["Ga", 0.9978, 0.4966, 0.0055], ["Ga", 0.1627, 0.8311, 0.0018], ["Ga", 0.997, 0.9942, 0.0013], ["Ga", 0.1682, 0.3291, 0.9998], ["Ga", 0.333, 0.6663, 0.9999], ["Ga", 0.3327, 0.1606, 0.002], ["Ga", 0.5006, 0.4979, 0.9981], ["Ga", 0.6652, 0.8336, 0.0002], ["Ga", 0.4968, 0.9959, 0.0014], ["Ga", 0.6615, 0.3258, 0.999], ["Ga", 0.8269, 0.6627, 0.001], ["Ga", 0.837, 0.1718, 0.0001], ["N", 0.1647, 0.663, 0.0141], ["N", 0.3308, 0.9961, 0.0151], ["N", 0.1642, 0.1617, 0.0139], ["N", 0.3337, 0.4998, 0.0124], ["N", 0.4972, 0.8302, 0.0141], ["N", 0.5012, 0.3324, 0.0134], ["N", 0.6614, 0.6648, 0.0136], ["N", 0.8327, 0.0026, 0.0131], ["N", 0.6652, 0.1623, 0.0134], ["N", 0.829, 0.4935, 0.0134], ["N", 0.995, 0.8261, 0.0145], ["N", 0.0067, 0.3345, 0.0147], ["Ga", 0.1678, 0.6671, 0.0553], ["Ga", 0.3335, 1.0, 0.0554], ["Ga", 0.1663, 0.1661, 0.0548], ["Ga", 0.3339, 0.5003, 0.0539], ["Ga", 0.4998, 0.8329, 0.0547], ["Ga", 0.5008, 0.3341, 0.0543], ["Ga", 0.665, 0.6661, 0.0544], ["Ga", 0.833, 0.0004, 0.0543], ["Ga", 0.6665, 0.1662, 0.0544], ["Ga", 0.8316, 0.4989, 0.055], ["Ga", 0.9994, 0.8324, 0.0551], ["Ga", 0.0013, 0.3324, 0.0555], ["N", 0.0, 0.5, 0.068], ["N", 0.1667, 0.8333, 0.068], ["N", 0.0, 0.0, 0.068], ["N", 0.1667, 0.3333, 0.068], ["N", 0.3333, 0.6667, 0.068], ["N", 0.3333, 0.1667, 0.068], ["N", 0.5, 0.5, 0.068], ["N", 0.6667, 0.8333, 0.068], ["N", 0.5, 0.0, 0.068], ["N", 0.6667, 0.3333, 0.068], ["N", 0.8333, 0.6667, 0.068], ["N", 0.8333, 0.1667, 0.068], ["Ga", 0.0, 0.5, 0.1091], ["Ga", 0.1667, 0.8333, 0.1091], ["Ga", 0.0, 0.0, 0.1091], ["Ga", 0.1667, 0.3333, 0.1091], ["Ga", 0.3333, 0.6667, 0.1091], ["Ga", 0.3333, 0.1667, 0.1091], ["Ga", 0.5, 0.5, 0.1091], ["Ga", 0.6667, 0.8333, 0.1091], ["Ga", 0.5, 0.0, 0.1091], ["Ga", 0.6667, 0.3333, 0.1091], ["Ga", 0.8333, 0.6667, 0.1091], ["Ga", 0.8333, 0.1667, 0.1091], ["N", 0.1667, 0.6667, 0.1225], ["N", 0.3333, 1.0, 0.1225], ["N", 0.1667, 0.1667, 0.1225], ["N", 0.3333, 0.5, 0.1225], ["N", 0.5, 0.8333, 0.1225], ["N", 0.5, 0.3333, 0.1225], ["N", 0.6667, 0.6667, 0.1225], ["N", 0.8333, 1.0, 0.1225], ["N", 0.6667, 0.1667, 0.1225], ["N", 0.8333, 0.5, 0.1225], ["N", 0.0, 0.8333, 0.1225], ["N", 1.0, 0.3333, 0.1225], ["Ga", 0.1667, 0.6667, 0.1636], ["Ga", 0.3333, 1.0, 0.1636], ["Ga", 0.1667, 0.1667, 0.1636], ["Ga", 0.3333, 0.5, 0.1636], ["Ga", 0.5, 0.8333, 0.1636], ["Ga", 0.5, 0.3333, 0.1636], ["Ga", 0.6667, 0.6667, 0.1636], ["Ga", 0.8333, 1.0, 0.1636], ["Ga", 0.6667, 0.1667, 0.1636], ["Ga", 0.8333, 0.5, 0.1636], ["Ga", 0.0, 0.8333, 0.1636], ["Ga", 1.0, 0.3333, 0.1636], ["N", 0.0, 0.5, 0.1771], ["N", 0.1667, 0.8333, 0.1771], ["N", 0.0, 0.0, 0.1771], ["N", 0.1667, 0.3333, 0.1771], ["N", 0.3333, 0.6667, 0.1771], ["N", 0.3333, 0.1667, 0.1771], ["N", 0.5, 0.5, 0.1771], ["N", 0.6667, 0.8333, 0.1771], ["N", 0.5, 0.0, 0.1771], ["N", 0.6667, 0.3333, 0.1771], ["N", 0.8333, 0.6667, 0.1771], ["N", 0.8333, 0.1667, 0.1771], ["Ga", 0.0, 0.5, 0.2182], ["Ga", 0.1667, 0.8333, 0.2182], ["Ga", 0.0, 0.0, 0.2182], ["Ga", 0.1667, 0.3333, 0.2182], ["Ga", 0.3333, 0.6667, 0.2182], ["Ga", 0.3333, 0.1667, 0.2182], ["Ga", 0.5, 0.5, 0.2182], ["Ga", 0.6667, 0.8333, 0.2182], ["Ga", 0.5, 0.0, 0.2182], ["Ga", 0.6667, 0.3333, 0.2182], ["Ga", 0.8333, 0.6667, 0.2182], ["Ga", 0.8333, 0.1667, 0.2182], ["N", 0.1667, 0.6667, 0.2316], ["N", 0.3333, 1.0, 0.2316], ["N", 0.1667, 0.1667, 0.2316], ["N", 0.3333, 0.5, 0.2316], ["N", 0.5, 0.8333, 0.2316], ["N", 0.5, 0.3333, 0.2316], ["N", 0.6667, 0.6667, 0.2316], ["N", 0.8333, 1.0, 0.2316], ["N", 0.6667, 0.1667, 0.2316], ["N", 0.8333, 0.5, 0.2316], ["N", 0.0, 0.8333, 0.2316], ["N", 1.0, 0.3333, 0.2316], ["H", 0.3333, 1.0, 0.2531], ["H", 0.1667, 0.1667, 0.2531], ["H", 0.3333, 0.5, 0.2531], ["H", 0.5, 0.8333, 0.2531], ["H", 0.6667, 0.6667, 0.2531], ["H", 0.6667, 0.1667, 0.2531], ["H", 0.8333, 0.5, 0.2531], ["H", 0.0, 0.8333, 0.2531], ["H", 1.0, 0.3333, 0.2531], ["O", 0.4227, 0.8925, 0.8213], ["O", 0.4613, 0.6211, 0.6713], ["La", 0.1156, 0.7426, 0.8873], ["La", 0.724, 0.4634, 0.7974], ["O", 0.3392, 0.1709, 0.9634], ["O", 0.6388, 0.6151, 0.7077], ["O", 0.6434, 0.9822, 0.918], ["O", 0.6312, 0.5897, 0.8758], ["Si", 0.4712, 0.6278, 0.6381], ["La", 0.1282, 0.4418, 0.8503], ["O", 0.4445, 0.6327, 0.774], ["O", 0.5258, 0.4272, 0.7685], ["O", 0.3289, 0.4114, 0.8052], ["O", 0.3403, 0.1089, 0.7537], ["O", 0.3663, 0.8153, 0.7594], ["Si", 0.7476, 0.5433, 0.8781], ["O", 0.9211, 0.503, 0.9485], ["O", 0.3372, 0.6283, 0.6256], ["Si", 0.4868, 0.6005, 0.7036], ["O", 0.3142, 0.2838, 0.9172], ["Si", 0.8193, 0.3278, 0.9466], ["O", 0.4378, 0.1919, 0.8642], ["Si", 0.547, 0.672, 0.8806], ["O", 0.8179, 0.8917, 0.9186], ["O", 0.6681, 0.2941, 0.9605], ["O", 0.6252, 0.3538, 0.6275], ["Si", 0.0222, 0.2619, 0.6483], ["O", 0.1604, 0.6974, 0.67], ["O", 0.326, 0.8615, 0.9177], ["O", 0.0123, 0.1753, 0.6762], ["O", 0.0879, 0.2659, 0.8971], ["O", 0.2108, 0.5606, 0.7428], ["O", 0.9069, 0.5061, 0.6794], ["Si", 0.8122, 0.0275, 0.7731], ["O", 0.452, 0.3261, 0.6725], ["Si", 0.2076, 0.2462, 0.8065], ["O", 0.0765, 0.4189, 0.6661], ["Si", 0.0395, 0.5413, 0.659], ["Si", 0.166, 0.1779, 0.9005], ["O", 0.3186, 0.689, 0.9606], ["Si", 0.3308, 0.3029, 0.9518], ["O", 0.3543, 0.1695, 0.6276], ["Si", 0.8523, 0.3164, 0.76], ["O", 0.1668, 0.1966, 0.7741], ["O", 0.0196, 0.8401, 0.6704], ["O", 0.6224, 0.129, 0.87], ["La", 0.8639, 0.7677, 0.7126], ["O", 0.4452, 0.9853, 0.6269], ["La", 0.5726, 0.7999, 0.8177], ["O", 0.4766, 0.7201, 0.7219], ["O", 0.6906, 0.4022, 0.8588], ["O", 0.9906, 0.985, 0.6267], ["La", 0.4759, 0.0463, 0.7807], ["O", 0.1776, 0.8236, 0.964], ["O", 0.5471, 0.7075, 0.9147], ["La", 0.8334, 0.1341, 0.8815], ["La", 0.1169, 0.3233, 0.7125], ["La", 0.4733, 0.3095, 0.7196], ["O", 0.6882, 0.2601, 0.7643], ["Si", 0.4717, 0.5105, 0.7877], ["O", 0.75, 0.5104, 0.9119], ["Si", 0.8467, 0.5959, 0.9385], ["O", 0.0896, 0.2388, 0.826], ["O", 0.129, 0.5538, 0.8974], ["O", 0.1224, 0.8166, 0.7159], ["O", 0.1869, 0.1302, 0.8697], ["O", 0.6237, 0.8174, 0.8633], ["La", 0.2747, 0.5204, 0.9208], ["Si", 0.256, 0.8296, 0.8262], ["Si", 0.2865, 0.1038, 0.8496], ["O", 0.1709, 0.1463, 0.7216], ["O", 0.4698, 0.4738, 0.6265], ["Si", 0.958, 0.9053, 0.9331], ["O", 0.8988, 0.6532, 0.8671], ["Si", 0.6615, 0.8563, 0.9299], ["O", 0.8286, 0.9198, 0.7503], ["O", 0.0903, 0.0254, 0.9158], ["O", 0.24, 0.9378, 0.8495], ["Si", 0.8311, 0.4406, 0.7091], ["O", 0.4621, 0.4543, 0.96], ["O", 0.1518, 0.3005, 0.6273], ["O", 0.4588, 0.9711, 0.9632], ["O", 0.8571, 0.7123, 0.7786], ["O", 0.9586, 0.7563, 0.9269], ["O", 0.9313, 0.4526, 0.7803], ["O", 0.7713, 0.6189, 0.9646], ["O", 0.3651, 0.4505, 0.7149], ["Si", 0.1892, 0.0963, 0.7518], ["O", 0.0648, 0.9371, 0.761], ["Si", 0.3713, 0.6801, 0.7484], ["O", 0.8798, 0.7055, 0.6261], ["Si", 0.0008, 0.8534, 0.6365], ["O", 0.9697, 0.9493, 0.9647], ["O", 0.0103, 0.5413, 0.6266], ["Si", 0.3257, 0.0103, 0.6388], ["O", 0.9094, 0.3141, 0.8553], ["O", 0.8851, 0.2531, 0.965], ["O", 0.6584, 0.9808, 0.7833], ["O", 0.1846, 0.6839, 0.8428], ["O", 0.8787, 0.2093, 0.6304], ["La", 0.0991, 0.6904, 0.7586], ["Si", 0.3168, 0.8335, 0.951], ["O", 0.6156, 0.7554, 0.6267], ["Si", 0.4843, 0.3369, 0.6406], ["O", 0.8646, 0.5754, 0.7289], ["Si", 0.5951, 0.2351, 0.8518], ["O", 0.2937, 0.977, 0.6721], ["O", 0.879, 0.967, 0.7982], ["O", 0.6469, 0.8339, 0.9628], ["O", 0.5909, 0.2289, 0.8181], ["O", 0.1864, 0.8352, 0.7975], ["O", 0.8941, 0.1905, 0.7638], ["O", 0.9089, 0.3655, 0.7271], ["O", 0.3824, 0.5689, 0.8747], ["O", 0.7822, 0.2659, 0.9156], ["La", 0.5326, 0.1097, 0.9184], ["O", 0.1941, 0.3166, 0.9613], ["Si", 0.9112, 0.8732, 0.7754], ["Si", 0.1582, 0.8308, 0.6834], ["O", 0.1674, 0.8924, 0.6248], ["O", 0.2793, 0.1541, 0.8181], ["O", 0.6726, 0.3276, 0.7059], ["O", 0.5937, 0.5965, 0.8106]]}, "structure_after_r2scan": {"lattice_angstrom": [[9.567, 5.524, 0.0], [-9.567, 5.524, 0.0], [0.0, 0.0, 47.614]], "sites_fractional": [["Ga", 0.0018, 0.5032, 0.5902], ["Ga", 0.1684, 0.8374, 0.5852], ["Ga", 0.9989, 0.0029, 0.5886], ["Ga", 0.1681, 0.3351, 0.5899], ["Ga", 0.3345, 0.6654, 0.5886], ["Ga", 0.3324, 0.1675, 0.5858], ["Ga", 0.5004, 0.4987, 0.5856], ["Ga", 0.6637, 0.8273, 0.5905], ["Ga", 0.5007, 0.0006, 0.5891], ["Ga", 0.6668, 0.3365, 0.5902], ["Ga", 0.838, 0.6688, 0.5891], ["Ga", 0.8426, 0.1746, 0.5933], ["N", 0.1697, 0.67, 0.5759], ["N", 0.3363, 0.0033, 0.574], ["N", 0.166, 0.1671, 0.5752], ["N", 0.3333, 0.4982, 0.5744], ["N", 0.5013, 0.8349, 0.576], ["N", 0.4996, 0.3321, 0.5743], ["N", 0.6703, 0.6652, 0.5752], ["N", 0.8292, 0.0005, 0.5777], ["N", 0.6714, 0.1696, 0.5783], ["N", 0.8339, 0.5003, 0.5762], ["N", 0.0015, 0.8368, 0.5741], ["N", 0.0031, 0.3383, 0.576], ["Ga", 0.1669, 0.6661, 0.5347], ["Ga", 0.3343, 0.0006, 0.5336], ["Ga", 0.166, 0.1669, 0.5345], ["Ga", 0.3322, 0.499, 0.5342], ["Ga", 0.5004, 0.8336, 0.5351], ["Ga", 0.5006, 0.3334, 0.5338], ["Ga", 0.6681, 0.6673, 0.5345], ["Ga", 0.832, 0.0004, 0.5359], ["Ga", 0.6685, 0.1675, 0.5361], ["Ga", 0.8335, 0.5001, 0.5353], ["Ga", 0.9995, 0.8338, 0.534], ["Ga", 0.0001, 0.3338, 0.5354], ["N", 0.0, 0.5, 0.5213], ["N", 0.1667, 0.8333, 0.5213], ["N", 0.0, 0.0, 0.5213], ["N", 0.1667, 0.3333, 0.5213], ["N", 0.3333, 0.6667, 0.5213], ["N", 0.3333, 0.1667, 0.5213], ["N", 0.5, 0.5, 0.5213], ["N", 0.6667, 0.8333, 0.5213], ["N", 0.5, 0.0, 0.5213], ["N", 0.6667, 0.3333, 0.5213], ["N", 0.8333, 0.6667, 0.5213], ["N", 0.8333, 0.1667, 0.5213], ["Ga", 0.0, 0.5, 0.4802], ["Ga", 0.1667, 0.8333, 0.4802], ["Ga", 0.0, 0.0, 0.4802], ["Ga", 0.1667, 0.3333, 0.4802], ["Ga", 0.3333, 0.6667, 0.4802], ["Ga", 0.3333, 0.1667, 0.4802], ["Ga", 0.5, 0.5, 0.4802], ["Ga", 0.6667, 0.8333, 0.4802], ["Ga", 0.5, 0.0, 0.4802], ["Ga", 0.6667, 0.3333, 0.4802], ["Ga", 0.8333, 0.6667, 0.4802], ["Ga", 0.8333, 0.1667, 0.4802], ["N", 0.1667, 0.6667, 0.4667], ["N", 0.3333, 1.0, 0.4667], ["N", 0.1667, 0.1667, 0.4667], ["N", 0.3333, 0.5, 0.4667], ["N", 0.5, 0.8333, 0.4667], ["N", 0.5, 0.3333, 0.4667], ["N", 0.6667, 0.6667, 0.4667], ["N", 0.8333, 1.0, 0.4667], ["N", 0.6667, 0.1667, 0.4667], ["N", 0.8333, 0.5, 0.4667], ["N", 0.0, 0.8333, 0.4667], ["N", 1.0, 0.3333, 0.4667], ["Ga", 0.1667, 0.6667, 0.4256], ["Ga", 0.3333, 1.0, 0.4256], ["Ga", 0.1667, 0.1667, 0.4256], ["Ga", 0.3333, 0.5, 0.4256], ["Ga", 0.5, 0.8333, 0.4256], ["Ga", 0.5, 0.3333, 0.4256], ["Ga", 0.6667, 0.6667, 0.4256], ["Ga", 0.8333, 1.0, 0.4256], ["Ga", 0.6667, 0.1667, 0.4256], ["Ga", 0.8333, 0.5, 0.4256], ["Ga", 0.0, 0.8333, 0.4256], ["Ga", 1.0, 0.3333, 0.4256], ["N", 0.0, 0.5, 0.4122], ["N", 0.1667, 0.8333, 0.4122], ["N", 0.0, 0.0, 0.4122], ["N", 0.1667, 0.3333, 0.4122], ["N", 0.3333, 0.6667, 0.4122], ["N", 0.3333, 0.1667, 0.4122], ["N", 0.5, 0.5, 0.4122], ["N", 0.6667, 0.8333, 0.4122], ["N", 0.5, 0.0, 0.4122], ["N", 0.6667, 0.3333, 0.4122], ["N", 0.8333, 0.6667, 0.4122], ["N", 0.8333, 0.1667, 0.4122], ["Ga", 0.0, 0.5, 0.3711], ["Ga", 0.1667, 0.8333, 0.3711], ["Ga", 0.0, 0.0, 0.3711], ["Ga", 0.1667, 0.3333, 0.3711], ["Ga", 0.3333, 0.6667, 0.3711], ["Ga", 0.3333, 0.1667, 0.3711], ["Ga", 0.5, 0.5, 0.3711], ["Ga", 0.6667, 0.8333, 0.3711], ["Ga", 0.5, 0.0, 0.3711], ["Ga", 0.6667, 0.3333, 0.3711], ["Ga", 0.8333, 0.6667, 0.3711], ["Ga", 0.8333, 0.1667, 0.3711], ["N", 0.1667, 0.6667, 0.3576], ["N", 0.3333, 1.0, 0.3576], ["N", 0.1667, 0.1667, 0.3576], ["N", 0.3333, 0.5, 0.3576], ["N", 0.5, 0.8333, 0.3576], ["N", 0.5, 0.3333, 0.3576], ["N", 0.6667, 0.6667, 0.3576], ["N", 0.8333, 1.0, 0.3576], ["N", 0.6667, 0.1667, 0.3576], ["N", 0.8333, 0.5, 0.3576], ["N", 0.0, 0.8333, 0.3576], ["N", 1.0, 0.3333, 0.3576], ["H", 0.3333, 1.0, 0.3362], ["H", 0.1667, 0.1667, 0.3362], ["H", 0.3333, 0.5, 0.3362], ["H", 0.5, 0.8333, 0.3362], ["H", 0.6667, 0.6667, 0.3362], ["H", 0.6667, 0.1667, 0.3362], ["H", 0.8333, 0.5, 0.3362], ["H", 0.0, 0.8333, 0.3362], ["H", 1.0, 0.3333, 0.3362], ["Ga", 0.9974, 0.4985, 0.0044], ["Ga", 0.1622, 0.833, 0.0021], ["Ga", 0.9961, 0.9957, 0.0012], ["Ga", 0.1676, 0.3313, 0.9995], ["Ga", 0.3321, 0.6681, 0.9992], ["Ga", 0.3319, 0.1625, 0.0012], ["Ga", 0.4998, 0.4994, 0.9977], ["Ga", 0.6647, 0.8351, 0.9998], ["Ga", 0.4958, 0.9971, 0.001], ["Ga", 0.6608, 0.3276, 0.999], ["Ga", 0.8269, 0.6646, 0.0006], ["Ga", 0.8362, 0.1735, 0.0], ["N", 0.1644, 0.6644, 0.014], ["N", 0.3308, 0.9989, 0.015], ["N", 0.1638, 0.1635, 0.0137], ["N", 0.3333, 0.5019, 0.0123], ["N", 0.4964, 0.8315, 0.0139], ["N", 0.5002, 0.3338, 0.0133], ["N", 0.6613, 0.6661, 0.0133], ["N", 0.8317, 0.0042, 0.0131], ["N", 0.6643, 0.1636, 0.0133], ["N", 0.8288, 0.4953, 0.0133], ["N", 0.9943, 0.8278, 0.0146], ["N", 0.0063, 0.3364, 0.0145], ["Ga", 0.1676, 0.6669, 0.0551], ["Ga", 0.3336, 0.0005, 0.0552], ["Ga", 0.1663, 0.1663, 0.0545], ["Ga", 0.3338, 0.5007, 0.0536], ["Ga", 0.4995, 0.833, 0.0545], ["Ga", 0.5005, 0.3341, 0.0541], ["Ga", 0.6649, 0.6663, 0.0541], ["Ga", 0.8326, 0.0005, 0.0542], ["Ga", 0.6662, 0.1661, 0.0543], ["Ga", 0.8317, 0.4992, 0.0547], ["Ga", 0.9991, 0.8325, 0.055], ["Ga", 0.0015, 0.3331, 0.0553], ["N", 0.0, 0.5, 0.068], ["N", 0.1667, 0.8333, 0.068], ["N", 0.0, 0.0, 0.068], ["N", 0.1667, 0.3333, 0.068], ["N", 0.3333, 0.6667, 0.068], ["N", 0.3333, 0.1667, 0.068], ["N", 0.5, 0.5, 0.068], ["N", 0.6667, 0.8333, 0.068], ["N", 0.5, 0.0, 0.068], ["N", 0.6667, 0.3333, 0.068], ["N", 0.8333, 0.6667, 0.068], ["N", 0.8333, 0.1667, 0.068], ["Ga", 0.0, 0.5, 0.1091], ["Ga", 0.1667, 0.8333, 0.1091], ["Ga", 0.0, 0.0, 0.1091], ["Ga", 0.1667, 0.3333, 0.1091], ["Ga", 0.3333, 0.6667, 0.1091], ["Ga", 0.3333, 0.1667, 0.1091], ["Ga", 0.5, 0.5, 0.1091], ["Ga", 0.6667, 0.8333, 0.1091], ["Ga", 0.5, 0.0, 0.1091], ["Ga", 0.6667, 0.3333, 0.1091], ["Ga", 0.8333, 0.6667, 0.1091], ["Ga", 0.8333, 0.1667, 0.1091], ["N", 0.1667, 0.6667, 0.1225], ["N", 0.3333, 1.0, 0.1225], ["N", 0.1667, 0.1667, 0.1225], ["N", 0.3333, 0.5, 0.1225], ["N", 0.5, 0.8333, 0.1225], ["N", 0.5, 0.3333, 0.1225], ["N", 0.6667, 0.6667, 0.1225], ["N", 0.8333, 1.0, 0.1225], ["N", 0.6667, 0.1667, 0.1225], ["N", 0.8333, 0.5, 0.1225], ["N", 0.0, 0.8333, 0.1225], ["N", 1.0, 0.3333, 0.1225], ["Ga", 0.1667, 0.6667, 0.1636], ["Ga", 0.3333, 1.0, 0.1636], ["Ga", 0.1667, 0.1667, 0.1636], ["Ga", 0.3333, 0.5, 0.1636], ["Ga", 0.5, 0.8333, 0.1636], ["Ga", 0.5, 0.3333, 0.1636], ["Ga", 0.6667, 0.6667, 0.1636], ["Ga", 0.8333, 1.0, 0.1636], ["Ga", 0.6667, 0.1667, 0.1636], ["Ga", 0.8333, 0.5, 0.1636], ["Ga", 0.0, 0.8333, 0.1636], ["Ga", 1.0, 0.3333, 0.1636], ["N", 0.0, 0.5, 0.1771], ["N", 0.1667, 0.8333, 0.1771], ["N", 0.0, 0.0, 0.1771], ["N", 0.1667, 0.3333, 0.1771], ["N", 0.3333, 0.6667, 0.1771], ["N", 0.3333, 0.1667, 0.1771], ["N", 0.5, 0.5, 0.1771], ["N", 0.6667, 0.8333, 0.1771], ["N", 0.5, 0.0, 0.1771], ["N", 0.6667, 0.3333, 0.1771], ["N", 0.8333, 0.6667, 0.1771], ["N", 0.8333, 0.1667, 0.1771], ["Ga", 0.0, 0.5, 0.2182], ["Ga", 0.1667, 0.8333, 0.2182], ["Ga", 0.0, 0.0, 0.2182], ["Ga", 0.1667, 0.3333, 0.2182], ["Ga", 0.3333, 0.6667, 0.2182], ["Ga", 0.3333, 0.1667, 0.2182], ["Ga", 0.5, 0.5, 0.2182], ["Ga", 0.6667, 0.8333, 0.2182], ["Ga", 0.5, 0.0, 0.2182], ["Ga", 0.6667, 0.3333, 0.2182], ["Ga", 0.8333, 0.6667, 0.2182], ["Ga", 0.8333, 0.1667, 0.2182], ["N", 0.1667, 0.6667, 0.2316], ["N", 0.3333, 1.0, 0.2316], ["N", 0.1667, 0.1667, 0.2316], ["N", 0.3333, 0.5, 0.2316], ["N", 0.5, 0.8333, 0.2316], ["N", 0.5, 0.3333, 0.2316], ["N", 0.6667, 0.6667, 0.2316], ["N", 0.8333, 1.0, 0.2316], ["N", 0.6667, 0.1667, 0.2316], ["N", 0.8333, 0.5, 0.2316], ["N", 0.0, 0.8333, 0.2316], ["N", 1.0, 0.3333, 0.2316], ["H", 0.3333, 1.0, 0.2531], ["H", 0.1667, 0.1667, 0.2531], ["H", 0.3333, 0.5, 0.2531], ["H", 0.5, 0.8333, 0.2531], ["H", 0.6667, 0.6667, 0.2531], ["H", 0.6667, 0.1667, 0.2531], ["H", 0.8333, 0.5, 0.2531], ["H", 0.0, 0.8333, 0.2531], ["H", 1.0, 0.3333, 0.2531], ["O", 0.4458, 0.8892, 0.8219], ["O", 0.4679, 0.62, 0.6711], ["La", 0.1152, 0.7545, 0.8841], ["La", 0.7453, 0.4706, 0.7976], ["O", 0.3356, 0.1751, 0.9626], ["O", 0.6556, 0.6201, 0.7059], ["O", 0.643, 0.9854, 0.918], ["O", 0.6185, 0.5802, 0.8772], ["Si", 0.4769, 0.6292, 0.6381], ["La", 0.128, 0.4481, 0.8478], ["O", 0.4751, 0.645, 0.7729], ["O", 0.5505, 0.4366, 0.7672], ["O", 0.3446, 0.419, 0.8018], ["O", 0.362, 0.1151, 0.7539], ["O", 0.3925, 0.8258, 0.7591], ["Si", 0.7504, 0.5557, 0.8778], ["O", 0.9243, 0.5081, 0.9493], ["O", 0.3427, 0.6295, 0.6255], ["Si", 0.503, 0.6052, 0.7032], ["O", 0.3131, 0.2903, 0.9166], ["Si", 0.818, 0.3331, 0.9468], ["O", 0.4503, 0.2187, 0.8654], ["Si", 0.5426, 0.6716, 0.8808], ["O", 0.8108, 0.8855, 0.9185], ["O", 0.6671, 0.2999, 0.9605], ["O", 0.6308, 0.3556, 0.6269], ["Si", 0.0316, 0.2661, 0.6487], ["O", 0.1745, 0.7042, 0.6676], ["O", 0.3184, 0.8651, 0.9175], ["O", 0.0257, 0.1816, 0.6765], ["O", 0.0925, 0.2741, 0.8939], ["O", 0.2342, 0.5711, 0.7434], ["O", 0.926, 0.52, 0.6816], ["Si", 0.8419, 0.0403, 0.7743], ["O", 0.4609, 0.3272, 0.6723], ["Si", 0.2243, 0.2553, 0.8056], ["O", 0.0853, 0.4228, 0.666], ["Si", 0.0489, 0.5454, 0.6593], ["Si", 0.1666, 0.1836, 0.8996], ["O", 0.3122, 0.6908, 0.9601], ["Si", 0.3286, 0.3084, 0.9511], ["O", 0.3605, 0.1722, 0.6274], ["Si", 0.8815, 0.3282, 0.7617], ["O", 0.1805, 0.195, 0.7739], ["O", 0.0316, 0.8432, 0.6707], ["O", 0.6233, 0.1398, 0.871], ["La", 0.8792, 0.7675, 0.714], ["O", 0.4515, 0.9887, 0.6264], ["La", 0.6027, 0.8058, 0.8174], ["O", 0.4958, 0.7277, 0.7208], ["O", 0.7082, 0.4181, 0.8581], ["O", 0.9953, 0.9861, 0.6271], ["La", 0.5, 0.0538, 0.7816], ["O", 0.1738, 0.8278, 0.9644], ["O", 0.539, 0.7094, 0.9145], ["La", 0.8338, 0.141, 0.8821], ["La", 0.1347, 0.3271, 0.7132], ["La", 0.4889, 0.3123, 0.7197], ["O", 0.7179, 0.272, 0.7666], ["Si", 0.4935, 0.517, 0.7865], ["O", 0.7638, 0.5227, 0.9111], ["Si", 0.8558, 0.6058, 0.9381], ["O", 0.1077, 0.2532, 0.8247], ["O", 0.1241, 0.5626, 0.8947], ["O", 0.1391, 0.8151, 0.7155], ["O", 0.1895, 0.1193, 0.8709], ["O", 0.6295, 0.8168, 0.8637], ["La", 0.2666, 0.5264, 0.9191], ["Si", 0.2831, 0.8452, 0.8259], ["Si", 0.3026, 0.1168, 0.8503], ["O", 0.1942, 0.1526, 0.7213], ["O", 0.4757, 0.4755, 0.6262], ["Si", 0.9542, 0.9093, 0.9332], ["O", 0.8952, 0.678, 0.8663], ["Si", 0.6567, 0.8565, 0.9297], ["O", 0.8511, 0.9274, 0.7514], ["O", 0.0821, 0.0389, 0.9171], ["O", 0.2749, 0.9561, 0.8497], ["Si", 0.8501, 0.4477, 0.7112], ["O", 0.4615, 0.4575, 0.9599], ["O", 0.1597, 0.3045, 0.6272], ["O", 0.4544, 0.9728, 0.963], ["O", 0.8835, 0.7226, 0.781], ["O", 0.9668, 0.7669, 0.9267], ["O", 0.9636, 0.4642, 0.7818], ["O", 0.7767, 0.6262, 0.9639], ["O", 0.3841, 0.4563, 0.7154], ["Si", 0.2099, 0.1, 0.7515], ["O", 0.0845, 0.9388, 0.7593], ["Si", 0.396, 0.69, 0.7483], ["O", 0.8877, 0.7089, 0.6262], ["Si", 0.0086, 0.8561, 0.637], ["O", 0.9589, 0.9474, 0.9651], ["O", 0.0082, 0.5371, 0.6272], ["Si", 0.3334, 0.0142, 0.6388], ["O", 0.9083, 0.3094, 0.853], ["O", 0.8823, 0.2561, 0.9651], ["O", 0.6889, 0.9953, 0.7847], ["O", 0.185, 0.6945, 0.8397], ["O", 0.8871, 0.2095, 0.6306], ["La", 0.1274, 0.7037, 0.76], ["Si", 0.3111, 0.8363, 0.9508], ["O", 0.6203, 0.7578, 0.6264], ["Si", 0.4912, 0.3395, 0.6405], ["O", 0.8795, 0.5779, 0.732], ["Si", 0.6038, 0.2505, 0.8526], ["O", 0.3049, 0.9813, 0.672], ["O", 0.9111, 0.9802, 0.7989], ["O", 0.6399, 0.8341, 0.9627], ["O", 0.5971, 0.2366, 0.819], ["O", 0.23, 0.8707, 0.7965], ["O", 0.9246, 0.2026, 0.7643], ["O", 0.9311, 0.3745, 0.7283], ["O", 0.378, 0.5745, 0.8737], ["O", 0.7828, 0.2733, 0.9158], ["La", 0.5308, 0.1125, 0.9186], ["O", 0.1919, 0.3217, 0.9608], ["Si", 0.9372, 0.8823, 0.7761], ["Si", 0.171, 0.8331, 0.6831], ["O", 0.1744, 0.8972, 0.6246], ["O", 0.2941, 0.1661, 0.819], ["O", 0.6923, 0.334, 0.7069], ["O", 0.6114, 0.5962, 0.8106]]}, "definitions": "The barrier for holes is the channel's valence edge less the insulator's, and that for electrons is the insulator's conduction edge less the channel's. By our own rule, the glass's valence edge passes over one filled level for every 20 anions, which in oxides usually puts it 0.2 to 0.7 eV under the highest, and with nitrogen can put it further. Its conduction edge passes over up to as many empty levels that are spread over fewer than ten atoms.", "run_times": ["r²SCAN and HSE06 on the channel's crystal (4 atoms): 11 s on 16 vCPUs (Intel Xeon).", "melt, quench and vibrations of the glass with PET-MAD, 6 runs (114 atoms): 1,766 to 1,977 s each on 4 vCPUs (AMD EPYC).", "r²SCAN relaxation of the glass in the DFT code, 6 runs (114 atoms): 134 to 541 s each on 16 vCPUs (AMD EPYC, Intel Xeon).", "levels of the glass in the DFT code, once with HSE06 and twice with dielectric-dependent PBE0, 6 runs (114 atoms): 305 to 503 s each on 16 vCPUs (AMD EPYC, Intel Xeon).", "melt and quench of the insulator on the channel with PET-MAD, 10 runs (291 atoms): 707 to 1,749 s each on 16 vCPUs (AMD EPYC, Intel Xeon).", "r²SCAN relaxation of the stack in the DFT code, 10 runs (381 atoms): 440 to 831 s each on 16 vCPUs (AMD EPYC, Intel Xeon)."]}